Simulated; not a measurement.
{"formula": "MgNbCoIr", "space_group": "F-43m", "property": "plasma frequency and Fermi velocity", "method": {"name": "r²SCAN", "program": "The DFT code and BoltzTraP2 26.3.1", "known_error": "In our tests on 28 metals, its plasma frequencies missed the measured ones by 13% in the median and were mostly too high, most of all in the magnets Fe and FeSn, at 1.7 and 2.6 times the measured."}, "notes": ["BoltzTraP2 interpolated the bands from 168 irreducible k-points. The sums over the Fermi surface are at 300 K, without spin–orbit coupling, averaged over magnetic domains. The plasma frequency is Drude's, unscreened. All electrons are taken to have one mean free path λ, which isn't calculated. Correlations that make electrons heavier are left out.", "These are the figures of the magnetic order that is given, and can change much with that order.", "The remaining notes are on the crystal's structure and ground state.", "r²SCAN can give a metal moments that are too large, or that the real one lacks, and can choose the wrong order."], "values": {"plasma_frequency_eV": 2.63, "rms_fermi_velocity_1e5_m_per_s": 3.05, "resistivity_times_mean_free_path_1e-16_ohm_m2": 23.9}, "structure": {"cell": {"a": 6.195}, "sites": [["Mg", "4a", 0, 0, 0], ["Nb", "4b", 0.5, 0.5, 0.5], ["Co", "4c", 0.25, 0.25, 0.25], ["Ir", "4d", 0.75, 0.75, 0.75]], "relaxed_in": "r²SCAN", "starting_structure": "a calculated one from the Alexandria database"}, "ground_state": {"method": "r²SCAN", "program": "dft", "energy_above_hull_meV_per_atom": 0, "magnetic_order": "antiferromagnetic"}, "notes_on_the_results": {"notes": ["On their own k-mesh, these sums have 0.42 states per eV and atom at the Fermi level."]}, "run_times": {"this_property": ["r²SCAN single point with band energies, 3 runs (8 atoms, 720 k-points, spin-polarised): from 15 s (bands at 75 k-points) to 38 s (bands at 320 k-points) on 16 vCPUs (AMD EPYC), summing to 78 s.", "BoltzTraP2, band interpolation and Boltzmann transport, 2 runs (8 atoms, 12 bands): 5 s (168 irreducible k-points) and 6 s (75 irreducible k-points) on 4 vCPUs (AMD EPYC).", "Together these used 22 vCPU-minutes."]}}